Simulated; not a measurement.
{"formula": "Rb2GeBr2F4", "space_group": "I4/mmm", "property": "refractive index and optical absorption", "method": {"name": "r²SCAN+rVV10 by independent particles, moved to HSE06's gap, without excitons, local fields, phonons or spin–orbit coupling", "program": "dft", "known_error": "In our tests on 54 crystals with direct gaps over 1.2 eV, it missed the refractive index measured below the gap by 3% on average, while Abbe numbers were about a quarter too high, and absorption near the edge was often only half the measured."}, "notes": ["The onsets rest on HSE06's gap, which is too narrow in such halides, and leave out excitons, which lower a real edge and so take back part of that error. In our tests on five, that gap lay from 1.5 eV under the measured edge of absorption to 0.3 above it.", "The remaining notes are on the crystal's structure and ground state.", "The gap of a halide in r²SCAN+rVV10 is typically 25 to 35% too narrow, by our tests."], "caution": "Some of these results are doubtful; see the notes after them.", "structure": {"cell": {"a": 7.005, "c": 8.838}, "sites": [["Rb", "4d", 0, 0.5, 0.25], ["Ge", "2a", 0, 0, 0], ["Br", "4e", 0, 0, 0.2809], ["F", "8i", 0.257, 0, 0]], "relaxed_in": "r²SCAN+rVV10", "starting_structure": "a calculated one, made by putting other elements into a structure from the Materials Project or the Crystallography Open Database and relaxing it with the learned potential PET-OMat"}, "values": {"refractive_index_at_long_wavelengths": 1.56, "electronic_permittivity": 2.43, "refractive_index_at_589_nm": 1.58, "refractive_index_at_589_nm_by_polarisation": {"across c": 1.54, "along c": 1.65}, "birefringence_at_long_wavelengths": 0.101, "birefringence_at_589_nm": 0.113, "abbe_number": 47, "onset_of_direct_absorption_at_1_per_μm_eV": 5.91, "onset_above_band_gap_eV": 0.61, "onset_of_direct_absorption_at_10_per_μm_eV": 6.22, "direct_absorption_at_589_nm_per_μm": 0, "efficiency_of_an_ideal_solar_cell_0.5_μm_thick_by_direct_absorption_percent": 0.0}, "ground_state": {"method": "r²SCAN+rVV10", "program": "dft", "energy_above_hull_meV_per_atom": 41, "magnetic_order": "none"}, "notes_on_the_results": {"notes": ["Every transition is moved up by 0.89 eV, which makes the least direct gap 5.43 eV, as in HSE06. The band gap in HSE06 is 5.30 eV, and without phonons nothing is absorbed between the two.", "The transition across r²SCAN+rVV10's least direct gap, at Γ, is forbidden or nearly so: its Kane energy 2|p|²/m is under 0.01 eV. The first transition at that point whose mean Kane energy is 1 eV or more lies 0.52 eV higher.", "Direct absorption that is under 1 per μm, but can still matter in a thick piece, begins at the least direct gap of 5.43 eV.", "Some polarisation reaches 1 per μm at 5.65 eV, and at 5.93 eV all of them do, a spread of 0.28 eV. By axis, it is first reached at 5.65 eV across c and 5.93 eV along c.", "Up to 12 eV, the mean ε₂, smoothed by 0.1 eV, has 5 peaks, of which the lowest in energy and the most prominent are 2.1 at 6.8 eV, 2.4 at 9.0 eV, 2.9 at 9.7 eV and 3.6 at 11.1 eV.", "Spin–orbit coupling, which is left out, narrows the least direct gap by 0.15 eV, and may move the onsets by as much."]}, "run_times": {"this_property": ["HSE06 single point with band energies (9 atoms, 3×3×3 k-mesh, bands at 4 k-points): 11 s on 16 vCPUs (Intel Xeon).", "r²SCAN+rVV10 single point with independent-particle optics (9 atoms, 72 k-points, 36-point k-mesh for the optics, 78 bands, k·p interpolation between the k-points): 33 s on 4 vCPUs (Intel Xeon).", "r²SCAN+rVV10 single point with independent-particle optics (9 atoms, 72 k-points, 1 k-point for the optics, 24 empty bands): 20 s on 4 vCPUs (Intel Xeon).", "Together these used 6.5 vCPU-minutes."]}}